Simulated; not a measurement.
{"formula": "LaAlSi2", "space_group": "P-3m1", "property": "Seebeck coefficient against doping and temperature", "of": {"carriers": "electrons"}, "method": {"name": "Boltzmann equation at a constant relaxation time, on HSE06's bands with spin–orbit coupling, as our own script fitted them to its levels and r²SCAN's", "program": "The DFT code and BoltzTraP2 26.3.1", "known_error": "In our tests on five undoped semimetals at 300 K, it had the wrong sign in two, and missed the measured coefficients by 8 to 79 μV/K, while it gave another, Fe₂VAl, a false gap of about 1 eV. In later tests with the DFT code on ScAs and WSi₂, whose bands overlap by over 1 eV, it had the right signs, and missed their small coefficients by up to 7 μV/K. Our only test on a doped crystal whose bands overlap by over 0.1 eV in r²SCAN was Cu₃SbSe₄, which is really a semiconductor, and there it missed measured coefficients by up to 370 μV/K."}, "notes": ["Each mass is that of one parabolic band with as many electrons and the same conductivity or Seebeck coefficient. Those are of the electrons alone, and count the undoped crystal's own among them.", "The values without an axis are for grains of all orientations side by side.", "While one sign of carrier conducts, the coefficient depends on how the relaxation time changes with energy, and not on its length. The second set of values has scattering in proportion to the density of states, which in doped crystals missed measurements by more, nearly always falling short, and sometimes had the wrong sign. Among undoped semimetals it had the measured sign in CoSi, NbP, NbAs, TaAs and ScAs, but on r²SCAN's bands not in Fe₂VAl.", "Doping only moves the Fermi level in the static crystal's bands, which is crude at 10²¹ per cm³. Phonon drag and polarons are left out, and whether the crystal can be so doped or so heated isn't calculated."], "caution": "Some of these results are doubtful; see the notes after them.", "structure": {"cell": {"a": 4.173, "c": 11.535}, "sites": [["La", "2c", 0, 0, 0.1833], ["Al", "2d", "1/3", "2/3", 0.4196], ["Si", "2d", "1/3", "2/3", 0.0052], ["Si", "2d", "1/3", "2/3", 0.641]], "relaxed_in": "r²SCAN", "starting_structure": "a measured one from the Crystallography Open Database"}, "values": {"seebeck_coefficient_microvolt_per_K": null}, "ground_state": {"method": "r²SCAN", "program": "dft", "energy_above_hull_meV_per_atom": 0, "magnetic_order": "none"}, "notes_on_the_results": {"notes": ["The interpolation misses further points by about 30 meV, which is more than our check allows. So the figures are only a guide, and aren't counted as this crystal's values.", "The bands are r²SCAN's, corrected by a fit to HSE06's own levels at 77 k-points. Near the edges the fit misses a point that is left out of it by about 16 meV, on average.", "The bands have an overlap of 1.70 eV, against an overlap of 1.48 eV in r²SCAN with spin–orbit coupling. A narrow gap or an overlap can change much with the method, and these results with it. HSE06 places f bands only roughly, so these results would be unreliable if the narrow f bands of La lay near a band edge, which this calculation doesn't tell.", "Within 0.3 eV of their bottom, the conduction bands have minima at A (one valley), at a point near k = (0.1, 0.13, 0.17) (12 valleys, 0.16 eV higher) and at L (3 valleys, 0.16 eV higher). Here k is in the reciprocal axes of the conventional cell. Valleys with a barrier of under 15 meV between them count as one.", "BoltzTraP2 interpolated the bands from 737 k-points that symmetry leaves distinct, and misses further points in and around the overlap by about 30 meV.", "If the real crystal has a gap, even HSE06 may leave it too narrow or closed, since the structure was relaxed without one, which can move the bonds that set it.", "The undoped crystal's own electrons and holes change the coefficient by 10 μV/K or more up to 10²¹ per cm³ at 300 K, up to 10²¹ at 600 K and up to 10²¹ at 900 K, and the second set's often at heavier doping and lower temperature too. Those values hang on the overlap, and on giving electrons and holes the same relaxation time.", "The undoped values hang on the overlap, and the coefficient above all on the assumption that electrons and holes have the same relaxation time. At 600 and 900 K the two sets disagree even in its sign, so the bands alone don't settle it.", "The highest power factor is sought among the dopings of 10¹⁷ to 10²¹ per cm³ that give the coefficient the carriers' own sign, and leave the Fermi level within 0.5 eV of the overlap. At 300 K it is still rising at one of those limits. At 300, 600 and 900 K its coefficient is under 100 μV/K in size, so the carriers' own conduction of heat would leave a poor thermoelectric."]}, "run_times": {"this_property": ["r²SCAN+SOC single point with band energies, 9 runs (8 atoms, 400 k-points): from 11 s (bands at 10 k-points) to 34 s (bands at 199 k-points) on 16 vCPUs (AMD EPYC), summing to 3.0 min.", "Gaussian-process model of a hybrid's correction to the bands, 4 runs: 1 to 2 s each on 4 vCPUs (AMD EPYC), summing to 6 s.", "HSE06+SOC single point with band energies, 3 runs (8 atoms, 50 k-points, light settings): from 7.0 min (bands at 20 k-points) to 14 min (bands at 27 k-points) on 16 vCPUs (AMD EPYC), summing to 28 min.", "BoltzTraP2, band interpolation and Boltzmann transport (8 atoms, 15 bands, 737 irreducible k-points): 40 s on 4 vCPUs (AMD EPYC).", "BoltzTraP2, band interpolation and search for valleys (8 atoms, 15 bands, 737 irreducible k-points): 31 s on 4 vCPUs (AMD EPYC).", "Together these used 8.4 vCPU-hours."]}}